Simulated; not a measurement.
{"formula": "BaMoFeP2", "space_group": "I-4m2", "property": "optical response and colour of a metal", "method": {"name": "r²SCAN", "program": "dft", "known_error": "In our tests on 21 metals, its reflectance near 633 nm missed the measured one by 4 percentage points in the median, but by 19 to 28 in copper, TiN and AuAl₂, and in an earlier test by 38 in VN."}, "notes": ["The spectrum is that of independent particles, without local fields or spin–orbit coupling. The free electrons' damping isn't calculated, but taken as 0.1 eV. The transitions between bands are smeared by 0.1 eV, and their lifetimes, which would smooth peaks and dips, are left out.", "A reflectance is a flat surface's at normal incidence, and the colour is that of its mirror reflection in daylight. They and ε are means over polarisations. The film is free-standing and has that mean ε, and the sunlight is AM1.5G. The sphere is far smaller than the wavelength, and a value for a range is a mean over photon energy. The dip is the lowest clear local minimum from 390 to 750 nm, and its place is only rough.", "These are the figures of the magnetic order that is given, and can change much with that order. The plasma energy and colour can be far off if the moments are false.", "The lowest plasmon is taken as the first energy at which ε₁ rises through zero with an ε₂ under 2, or under 5 if that zero is sharp. The strongest peak of energy loss can lie far higher. Over 8 eV ε₁ often grazes zero, so the plasmon can be many eV wide, and another zero could have counted. Its energy hasn't been tested against measurement.", "The remaining notes are on the crystal's structure and ground state.", "r²SCAN puts the magnetic metals Cr, Fe and Co too low in energy beside many of their compounds, so one that has been made can seem unstable, most of all where that element is among its competing phases.", "r²SCAN can give a metal moments that are too large, or that the real one lacks, and can choose the wrong order."], "caution": "The crystal's structure or ground state is in some doubt; see the notes after the results.", "values": {"unscreened_plasma_energy_of_free_electrons_eV": 2.53, "least_unscreened_plasma_energy_over_polarisations_eV": 1.3, "polarisation_of_plasmon_and_onset": "across c", "lowest_plasmon_eV": 13.8, "interband_onset_eV": null, "reflectance_percent": {"450 nm": 44, "550 nm": 41, "633 nm": 40, "650 nm": 41}, "permittivity_at_633_nm": {"ε1": 5.3, "ε2": 12}, "dip_in_reflectance": {"wavelength_nm": 610, "reflectance_percent": 39}, "interband_ε2": {"0.5 eV": 16, "0.75 eV": 22, "1 eV": 22, "1.25 eV": 17, "1.5 eV": 14, "2 eV": 12, "3 eV": 9.9, "5 eV": 8.0}, "colour_CIELAB": {"L*": 70, "a*": -1, "b*": -2, "C*": 2}, "sunlight_absorbed_by_an_opaque_piece_percent": 56, "daylight_through_a_10_nm_film_percent": 33, "width_of_hyperbolic_range_eV": 0.01, "absorption_of_a_small_sphere_in_water_um2_per_um3": {"400 to 700 nm": 15, "700 to 1350 nm": 6.9}, "mean_interband_ε2_from_800_to_2500_nm": 19}, "structure": {"cell": {"a": 3.888, "c": 13.28}, "sites": [["Ba", "2a", 0, 0, 0], ["Mo", "2c", 0, 0.5, 0.25], ["Fe", "2d", 0, 0.5, 0.75], ["P", "4e", 0, 0, 0.3537]], "relaxed_in": "r²SCAN", "starting_structure": "a calculated one from the Alexandria database"}, "ground_state": {"method": "r²SCAN", "program": "dft", "energy_above_hull_meV_per_atom": 7, "magnetic_order": "ferromagnetic", "kind_of_order_is_decided_in_this_method": false}, "notes_on_the_results": {"notes": ["The free electrons' plasma energy is 2.53 eV (3.0 across c and 1.3 along c). The plasmon is given for light polarised across c, where the crystal conducts best. That polarisation's ε₁ first rises through zero at 0.54 eV, but with an ε₂ of 24 that is too damped to count as a plasmon. The lowest zero that is sharp, or has little loss, is the plasmon at 13.80 eV.", "Up to 8 eV, the mean ε₂ of the transitions between bands has local peaks of 23 at 0.9 eV and 8.9 at 5.9 eV. For light polarised across c, the ε₂ of the transitions between bands is already over 1 at 0.3 eV, the lowest energy that is looked at, so no onset is given. A clear window, in which it stays under 1 just above the plasmon, is looked for only where the plasmon lies under 5 eV.", "At 633 nm, depending on the polarisation, it reflects 42% across c and 36% along c, a contrast of 6 points.", "Between 0.5 and 5 eV, a small sphere of it in water absorbs with its most prominent peak at 3.47 eV, where its cross-section for each volume is 34 μm² per μm³ and ε is −0.54 + 8.0i for the polarisation that absorbs most. By 5 eV that cross-section has risen further, to 43. The sphere's plasmon needs ε₁ near −3.5 and a small ε₂.", "From 6.59 eV to 8 eV, the highest that is looked at, ε₁ is negative for one polarisation and positive for another, and that is the widest of several such stretches. But to count as hyperbolic it has to be larger in size than ε₂ in both, and no such range is 0.05 eV wide. Within that stretch it comes nearest at 7.35 eV, where ε is 1.1 + 4.6i across c and −1.3 + 5.4i along c.", "The remaining notes are on the crystal's structure and ground state.", "The magnetic order is undecided, since the lowest states are too close to rank with confidence."]}, "run_times": {"this_property": ["r²SCAN single point with independent-particle optics (5 atoms, 972 k-points, 486-point k-mesh for the optics, 73 bands, k·p interpolation between the k-points, spin-polarised): 2.1 min on 4 vCPUs (Intel Xeon)."]}}